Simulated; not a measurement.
{"reaction": "[Cu(C₂O₄)(H₂O)₄] + C₂O₄²⁻ ⇌ [Cu(C₂O₄)₂(H₂O)]²⁻ + 3 H₂O", "what": "Binding of C₂O₄²⁻, to give Cu(II) with 2 × oxalate, at a net charge of −2", "ligand": {"name": "oxalate", "as_a_neutral_molecule": "C₂H₂O₄", "SMILES_without_its_movable_protons,_and_with_its_donors_numbered": "[O-:1]C(=[O:2])C([O-:3])=[O:4]"}, "about": "An equilibrium in water at 25 °C and infinite dilution, of the sort that decides what wet etches, cleans and polishes dissolve and keep in solution. A complex here has one central atom, and is given in its lowest form found, with whatever number of bound waters that has. Ions and ligands are crossed to fill series, so many of these species would really precipitate, polymerise or react further, or form too slowly to be seen, and none of that is considered.", "series": ["Binding of C₂O₄²⁻, to give M(II) with 2 × oxalate, at a net charge of −2", "Binding of L, with a charge of −2, to give Cu(II) with 2 × L, at a net charge of −2", "Binding of C₂O₄²⁻, to give Cu(II) with n × oxalate, at a net charge of +2 − 2n"], "method": {"solvent": "There are two models of the water, both inside a continuum. The fuller one gives each solute 12 explicit outer waters, beyond any that are bound to its centre. The other has no outer waters. The continuum has no hydrogen bonds, and hydrates small or highly charged ions too weakly, so without outer waters a reaction that neutralises charge is often too favourable by many powers of ten.", "structures": "The learned potential OrbMol-v2, with a cheap continuum and corrections from DFT, searched the number of bound waters, the donors, the protons' places, the shape and the conformation. The lowest forms were then relaxed in B3LYP-D4 by PySCF, in C-PCM water with SMD's radii, with def2-SVP on H to F, def2-TZVP on heavier atoms (less the main groups' f functions), and diffuse functions on N, chalcogens and halogens. They were ranked by their free energy in ωB97M-V, the main method, less 8 kJ/mol for each bound water, which is our estimate of its gain from outer waters. The lowest was given outer waters, as were any close second and any likely form with one or two more bound waters, which may last only among outer ones. The lowest of those was then taken, by that method and the potential's vibrations, or by DFT's own where those were in doubt. It's used in every method. The model with no outer waters uses the form from which that cluster was begun, which needn't be its own lowest. Except under its clusters, a species is described below as it is with no outer waters.", "outer_waters": "The learned potential searched about 250 arrangements of the outer waters on that form, and B3LYP-D4 relaxed the whole of the likeliest cluster in which the solute keeps its protons and ligands. Its vibrations are from one-sided differences of DFT's forces, less the potential's estimate of their anharmonic error. A solute X has the chemical potential of X(H₂O)₁₂, less that of (H₂O)₁₂ at a twelfth of the liquid's concentration. One minimum so stands for the liquid's many arrangements. Bound waters may come off as it relaxes, which leaves more than 12 outer ones, and those further ones are subtracted at water's own chemical potential. The solute's conformation isn't searched again among the waters, so it may keep an inner hydrogen bond that they would really open. A free ligand, or an ion with only water's ligands, usually has the mean of two or three independent searches. Any CCSD(T) value with outer waters is ωB97M-V's, plus what CCSD(T) changes in the reaction without them, in which each proton is for this counted as H₃O⁺ less H₂O. There is none if a species has another form among the waters.", "free_energies": "All methods share the terms for nuclear motion: a rigid rotor with B3LYP-D4's unscaled harmonic vibrations, from differences of its forces, with Grimme's free-rotor entropy for modes under about 100 cm⁻¹. Small imaginary wavenumbers, which waters' nearly free turns often give, count as real. The terms include the spin's multiplicity and the symmetry number, which for a complex and its clusters is that of its donors on the nearest ideal polyhedron, halved if it's chiral and its ligand isn't. A linear complex has the whole molecule's, if that is larger. Other forms, conformers and orbital degeneracy aren't counted. Solutes are at 1 mol/L, and water is the pure liquid.", "stand_ins": "So it searched again, with a closed-shell element standing in for the centre, for the forms and outer waters of [Cu(C₂O₄)₂(H₂O)]²⁻. DFT relaxed both results with the real element, and the second was taken if it was clearly lower or a new form.", "energies": "Final energies are single points by PySCF, in the def2-TZVPD basis with density fitting, in SMD's continuum of water at 25 °C, with SMD18's radii for Br and I and at least 2 Å for each metal. Elements past Kr have def2's scalar-relativistic core potentials, and there is no other relativity, no spin–orbit coupling and no counterpoise correction. The second continuum is C-PCM, with 1.2 times the van der Waals radii (1.32 Å for H, and at least 2.4 Å for metals) and no surface tensions. The values in a vacuum are on the same structures. There most ions with two or more negative charges don't bind their last electrons, which only the basis holds in. Open shells are unrestricted. Several fillings of the centre's open shell were tried where its levels lie close.", "water": "With outer waters, a water molecule's chemical potential is the step from (H₂O)₁₂ to (H₂O)₁₃, by the means of about 16 searches of each. Without them, it's that of one molecule in the continuum, at 55.34 mol/L.", "properties": "Charges, spins and Wiberg's bond orders are of ωB97M-V's orbitals in SMD, in intrinsic atomic orbitals that are built on the free atoms' Hartree–Fock orbitals. The frontier levels are that calculation's too, where the lowest empty one is often a diffuse state, and the dipole is about the centre of mass.", "tests": "Of 464 species that were searched again with twice the starts, 13 came out over 14 kJ/mol lower with outer waters, which is 2.5 powers of ten in a constant, and 13 as much higher. The largest fall was 25 kJ/mol. Of 925 searches of outer waters on ions that had several, 1 ended over 25 kJ/mol above their middle one, or the lower of two. Such a stray is left out, but wouldn't be noticed in a complex with a ligand, which nearly always has only one. In 189 reactions with no outer waters, ωB97M-V/def2-QZVPPD was 2.9 kJ/mol from the main method on average (4.2% of their free energies' mean size). In 189 reactions with no outer waters, ωB97M-V by Psi4 was 0.9 kJ/mol from the main method on average (1.3% of their free energies' mean size).", "runs": "The runs below include those on rival forms, whose warnings needn't apply to the forms that are used."}, "results": [{"model": "with 12 outer waters", "equation": "[Cu(C₂O₄)(H₂O)₄] + C₂O₄²⁻ ⇌ [Cu(C₂O₄)₂(H₂O)]²⁻ + 3 H₂O", "known_error": "Against 553 binding constants that were measured, or follow from measured constants, ωB97M-V's values with 12 outer waters were 2.5 powers of ten off on average (50% of their mean size), with a mean error of +1.8. The other methods' average misses were: PBE0-D3(BJ) 3.3, r²SCAN-D4 2.9, CCSD(T) 2.5 (on 131). Between like-charged cases that differ only in the ion or the ligand, the 2741 changes were off by 67% of their measured mean size, and 92% of the 1754 of a power of ten or more had the right sign. Within one oxidation state, the 2708 changes were off by 67% of their measured mean size, and 92% of the 1736 of a power of ten or more had the right sign. The check of ωB97M-V, whose marks were 2 powers of ten, 50% and 85%, was missed. For the 172 with a ligand that we class, like this one, as binding by two donors, the mean error was +2.3, with a standard deviation of 1.8. For the 9 with this case's charges, the mean error was +1.2, with a standard deviation of 2.5. For the 59 with this ion, the mean error was +2.8, with a standard deviation of 2.0. For the 9 with this ligand, the mean error was +1.9, with a standard deviation of 1.5.", "scatter": "Independent searches of one solute's outer waters scatter by about 6 kJ/mol, which here is a standard deviation of about 1.5 in the value.", "log₁₀ K of binding": {"ωB97M-V": 3.8, "PBE0-D3(BJ)": 5.8, "r²SCAN-D4": 4.9}, "agreement": "The 3 methods agree in sign, and span 2.0, or 53% of ωB97M-V's value. They share the structures and the model of the water, whose errors aren't in that spread."}, {"model": "with no outer waters", "equation": "[Cu(C₂O₄)(H₂O)₄] + C₂O₄²⁻ ⇌ [Cu(C₂O₄)₂(H₂O)]²⁻ + 3 H₂O", "known_error": "Against 553 binding constants that were measured, or follow from measured constants, ωB97M-V's values with no outer waters were 9.3 powers of ten off on average (185% of their mean size), with a mean error of +9.3. The other methods' average misses were: PBE0-D3(BJ) 10.0, r²SCAN-D4 10.1, LC-ωPBE-D3(BJ) 10.4, CCSD(T) 9.1 (on 188). Between like-charged cases that differ only in the ion or the ligand, the 2741 changes were off by 121% of their measured mean size, and 93% of the 1754 of a power of ten or more had the right sign. Within one oxidation state, the 2708 changes were off by 120% of their measured mean size, and 93% of the 1736 of a power of ten or more had the right sign. The check of ωB97M-V, whose marks were 2 powers of ten, 50% and 85%, was missed. For the 172 with a ligand that we class, like this one, as binding by two donors, the mean error was +9.8, with a standard deviation of 4.6. For the 9 with this case's charges, the mean error was +9.2, with a standard deviation of 4.6. For the 59 with this ion, the mean error was +9.6, with a standard deviation of 5.4. For the 9 with this ligand, the mean error was +8.8, with a standard deviation of 1.9.", "log₁₀ K of binding": {"ωB97M-V": 14.2, "PBE0-D3(BJ)": 14.7, "r²SCAN-D4": 15.0, "LC-ωPBE-D3(BJ)": 15.8}, "agreement": "The 4 methods agree in sign, and span 1.6, or 11% of ωB97M-V's value. They share the structures and the model of the water, whose errors aren't in that spread.", "in_another_continuum": {"ωB97M-V in C-PCM": 19.3}}], "free_energy's_parts_kJ_per_mol": {"ωB97M-V energy in a vacuum": -455.8, "ωB97M-V SMD solvation": 402.7, "B3LYP-D4 nuclear motion, with spin and symmetry": -28.1, "total with no outer waters": -81.3, "ωB97M-V change to the model with outer waters": 59.7, "total with 12 outer waters": -21.6}, "species": [{"species": "[Cu(C₂O₄)(H₂O)₄]", "spin": "doublet", "spins_tried": ["doublet"], "ωB97M-V_⟨S²⟩": 0.752, "coordination_number": 6, "shape": "octahedral", "opposite_each_other": ["H₂O and H₂O", "H₂O and carboxyl O of C₂O₄", "H₂O and carboxyl O of C₂O₄"], "bonds_to_the_centre": [{"donor": "carboxyl O of C₂O₄", "B3LYP-D4_lengths_Å": [1.967, 1.972], "ωB97M-V_bond_orders": [0.24, 0.23]}, {"donor": "H₂O", "B3LYP-D4_lengths_Å": [2.042, 2.053, 2.392, 2.399], "ωB97M-V_bond_orders": [0.15, 0.15, 0.06, 0.06]}], "ωB97M-V_charges_e": {"Cu": 1.42, "C₂O₄": -1.68, "H₂O, on average": 0.06}, "ωB97M-V_spin_on_the_centre": 0.76, "most_positive_proton": {"on": "O", "ωB97M-V_charge_e": 0.439, "B3LYP-D4_bond_length_Å": 0.972}, "ωB97M-V_levels_eV": {"highest filled": -9.841, "lowest empty": -0.438}, "ωB97M-V_dipole_D": 28.12, "ωB97M-V_SMD_solvation_energy_kJ_per_mol": -321.8, "B3LYP-D4_zero_point_energy_kJ_per_mol": 319.9, "symmetry_number": 2, "searched": {"relaxations by the learned potential": 660, "constitutions ranked by DFT": 77, "forms that DFT began to relax": 13}, "other_forms": [{"form": "[Cu(C₂O₄)(H₂O)₃]", "spin": "doublet", "shape": "square pyramidal", "donors": {"carboxyl O of C₂O₄": 2, "H₂O": 3}, "free_energy_above_it_with_no_outer_waters_kJ_per_mol": {"ωB97M-V": -3.3, "PBE0-D3(BJ)": -6.5, "r²SCAN-D4": -4.5, "LC-ωPBE-D3(BJ)": -8.9}}, {"form": "[Cu(C₂O₄)(H₂O)₂]", "spin": "doublet", "shape": "square planar", "donors": {"carboxyl O of C₂O₄": 2, "H₂O": 2}, "free_energy_above_it_with_no_outer_waters_kJ_per_mol": {"ωB97M-V": 5.0, "PBE0-D3(BJ)": -1.2, "r²SCAN-D4": 3.8, "LC-ωPBE-D3(BJ)": -5.3}}], "forms_compared_with_outer_waters": {"about": "Each is from its own search, and as DFT left it. Their free energies are by ωB97M-V and the learned potential's vibrations, and are unsure by about 10 kJ/mol. ", "forms": [{"form": "[Cu(C₂O₄)(H₂O)₄]", "spin": "doublet", "shape": "octahedral", "donors": {"carboxyl O of C₂O₄": 2, "H₂O": 4}, "free_energy_kJ_per_mol": 0}, {"form": "[Cu(C₂O₄)(H₂O)₃]", "spin": "doublet", "shape": "square pyramidal", "donors": {"carboxyl O of C₂O₄": 2, "H₂O": 3}, "free_energy_kJ_per_mol": 3}]}, "its_clusters_with_outer_waters": [{"hydrogen_bonds_given_to_the_outer_waters": 7, "hydrogen_bonds_taken_from_them": 5, "ωB97M-V_charge_on_them_e": 0.16, "B3LYP-D4_bonds_to_the_centre_Å": {"carboxyl O of C₂O₄": [1.964, 2.025], "H₂O": [1.992, 2.053, 2.39, 2.405]}, "ωB97M-V_chemical_potential_less_that_with_no_outer_waters_kJ_per_mol": -21.1}]}, {"species": "C₂O₄²⁻", "spin": "singlet", "ωB97M-V_most_negative_donor's_charge_e": -0.78, "ωB97M-V_levels_eV": {"highest filled": -8.676, "lowest empty": 1.176}, "ωB97M-V_dipole_D": 0.0, "ωB97M-V_SMD_solvation_energy_kJ_per_mol": -932.7, "B3LYP-D4_zero_point_energy_kJ_per_mol": 61.3, "symmetry_number": 4, "searched": {"relaxations by the learned potential": 176, "constitutions ranked by DFT": 1, "forms that DFT began to relax": 2}, "its_clusters_with_outer_waters": [{"hydrogen_bonds_given_to_the_outer_waters": 0, "hydrogen_bonds_taken_from_them": 8, "ωB97M-V_charge_on_them_e": -0.58, "ωB97M-V_chemical_potential_less_that_with_no_outer_waters_kJ_per_mol": -24.8}, {"hydrogen_bonds_given_to_the_outer_waters": 0, "hydrogen_bonds_taken_from_them": 8, "ωB97M-V_charge_on_them_e": -0.53, "ωB97M-V_chemical_potential_less_that_with_no_outer_waters_kJ_per_mol": -19.6}, {"hydrogen_bonds_given_to_the_outer_waters": 0, "hydrogen_bonds_taken_from_them": 8, "ωB97M-V_charge_on_them_e": -0.59, "ωB97M-V_chemical_potential_less_that_with_no_outer_waters_kJ_per_mol": -25.5}]}, {"species": "[Cu(C₂O₄)₂(H₂O)]²⁻", "spin": "doublet", "spins_tried": ["doublet"], "ωB97M-V_⟨S²⟩": 0.752, "coordination_number": 5, "shape": "square pyramidal", "opposite_each_other": ["carboxyl O of C₂O₄ and carboxyl O of C₂O₄", "carboxyl O of C₂O₄ and carboxyl O of C₂O₄"], "bonds_to_the_centre": [{"donor": "carboxyl O of C₂O₄", "B3LYP-D4_lengths_Å": [1.974, 1.975, 1.976, 1.977], "ωB97M-V_bond_orders": [0.21, 0.21, 0.21, 0.21]}, {"donor": "H₂O", "B3LYP-D4_lengths_Å": [2.367], "ωB97M-V_bond_orders": [0.05]}], "ωB97M-V_charges_e": {"Cu": 1.4, "C₂O₄, on average": -1.71, "H₂O": 0.03}, "ωB97M-V_spin_on_the_centre": 0.73, "most_positive_proton": {"on": "O", "ωB97M-V_charge_e": 0.421, "B3LYP-D4_bond_length_Å": 0.97}, "ωB97M-V_levels_eV": {"highest filled": -9.414, "lowest empty": -0.008}, "ωB97M-V_dipole_D": 5.97, "ωB97M-V_SMD_solvation_energy_kJ_per_mol": -759.5, "B3LYP-D4_zero_point_energy_kJ_per_mol": 198.9, "symmetry_number": 2, "searched": {"relaxations by the learned potential": 1848, "constitutions ranked by DFT": 149, "forms that DFT began to relax": 29}, "other_forms": [{"form": "[Cu(C₂O₄)₂]²⁻", "spin": "doublet", "shape": "square planar", "donors": {"carboxyl O of C₂O₄": 4}, "free_energy_above_it_with_no_outer_waters_kJ_per_mol": {"ωB97M-V": 0.6, "PBE0-D3(BJ)": -3.1, "r²SCAN-D4": 0.2, "LC-ωPBE-D3(BJ)": -4.1}}, {"form": "[Cu(C₂O₄)₂(H₂O)₂]²⁻", "spin": "doublet", "shape": "octahedral", "donors": {"carboxyl O of C₂O₄": 4, "H₂O": 2}, "free_energy_above_it_with_no_outer_waters_kJ_per_mol": {"ωB97M-V": 25.9, "PBE0-D3(BJ)": 31.1, "r²SCAN-D4": 30.1, "LC-ωPBE-D3(BJ)": 33.6}}], "B3LYP-D4_harmonic_wavenumbers_cm⁻¹": "38 39 52 56 76 88 115 127 131 172 195 210 230 318 332 349 351 351 378 489 491 532 533 581 593 770 783 857 858 898 900 1314 1320 1419 1436 1575 1669 1670 1672 1689 3763 3839", "B3LYP-D4_atoms_Å": "Cu 0.000 0.000 0.000; O 1.004 0.080 1.698; C 1.892 -0.839 1.810; O 2.625 -1.009 2.787; C 2.009 -1.790 0.570; O 1.202 -1.519 -0.390; O 2.832 -2.708 0.576; O -0.970 1.701 0.273; C -1.674 2.054 -0.740; O -2.389 3.057 -0.798; C -1.574 1.092 -1.973; O -0.796 0.086 -1.805; O -2.218 1.337 -2.996; O -1.724 -1.356 0.889; H -2.264 -0.821 1.491; H -2.329 -1.587 0.166", "its_clusters_with_outer_waters": [{"hydrogen_bonds_given_to_the_outer_waters": 2, "hydrogen_bonds_taken_from_them": 9, "ωB97M-V_charge_on_them_e": -0.37, "B3LYP-D4_bonds_to_the_centre_Å": {"carboxyl O of C₂O₄": [1.979, 1.987, 1.99, 1.992], "H₂O": [2.25]}, "ωB97M-V_chemical_potential_less_that_with_no_outer_waters_kJ_per_mol": -11.8}], "the_first_cluster's_B3LYP-D4_atoms_Å": "Cu 0.000 0.000 0.000; O 1.003 0.032 1.705; C 1.580 -1.076 1.991; O 2.207 -1.303 3.028; C 1.435 -2.183 0.898; O 0.783 -1.820 -0.144; O 1.933 -3.297 1.088; O -0.356 1.957 -0.047; C -1.061 2.318 -1.052; O -1.553 3.438 -1.221; C -1.309 1.198 -2.108; O -0.750 0.079 -1.844; O -2.019 1.438 -3.093; O -1.930 -0.608 0.984; H -2.340 0.166 1.441; H -2.619 -0.984 0.382; O -3.344 -0.694 -4.361; H -2.832 0.072 -4.019; H -2.869 -1.458 -3.974; O -4.547 2.421 -2.093; H -3.660 2.266 -2.476; H -4.366 2.715 -1.187; O -1.814 -2.342 -2.674; H -1.396 -1.485 -2.435; H -1.075 -2.989 -2.595; O 3.707 -3.490 3.859; H 3.618 -4.213 3.221; H 3.148 -2.771 3.487; O -0.027 3.899 1.958; H -0.947 4.225 1.936; H -0.019 3.254 1.216; O -2.794 4.062 1.203; H -3.560 4.651 1.129; H -2.431 3.974 0.294; O -5.283 -0.276 -2.367; H -4.697 -0.470 -3.136; H -5.110 0.675 -2.186; O 0.576 -3.647 -2.252; H 0.749 -4.476 -1.754; H 0.713 -2.958 -1.564; O -2.815 1.537 2.469; H -1.958 1.578 2.954; H -2.872 2.399 2.002; O 1.259 -5.580 -0.335; H 1.542 -4.787 0.179; H 2.077 -6.069 -0.511; O -0.261 1.674 3.623; H 0.220 1.042 3.048; H -0.114 2.538 3.173; O -3.707 -1.851 -0.692; H -3.062 -2.167 -1.365; H -4.310 -1.262 -1.205"}], "run_times": ["a search by a learned potential (OrbMol-v2, with a cheap continuum), with single points by B3LYP-D4 in C-PCM water in PySCF, 2 runs (22 to 25 atoms): 212 to 447 s each on 16 vCPUs (AMD EPYC, Intel Xeon).", "relaxation of the likeliest forms by B3LYP-D4 in C-PCM water, in PySCF (19 atoms): 927 s on 8 vCPUs (AMD EPYC).", "a search by a learned potential (OrbMol-v2, with a cheap continuum), with single points and forces by B3LYP-D4 in C-PCM water in PySCF, 4 runs (22 to 25 atoms): 525 to 1,012 s each on 16 vCPUs (AMD EPYC, Intel Xeon).", "relaxation of the likeliest forms by B3LYP-D4 in C-PCM water, in PySCF, 6 runs (19 to 22 atoms): 428 to 1,952 s each on 16 vCPUs (AMD EPYC, Intel Xeon).", "a search by a learned potential (OrbMol-v2, with a cheap continuum), with single points by B3LYP-D4 in C-PCM water in PySCF, 2 runs (3 to 6 atoms): 18 to 52 s each on 8 vCPUs (AMD EPYC).", "relaxation of the likeliest forms by B3LYP-D4 in C-PCM water, in PySCF, 2 runs (3 to 6 atoms): 17 to 27 s each on 4 vCPUs (AMD EPYC).", "vibrations by B3LYP-D4 in C-PCM water, in PySCF, 2 runs (3 to 6 atoms): 5 to 36 s each on 4 vCPUs (AMD EPYC).", "def2-TZVPD single points in PySCF, in four functionals in SMD water, and in ωB97M-V also in C-PCM and a vacuum, 11 runs (3 to 19 atoms): 11 to 1,089 s each on 4 vCPUs (AMD EPYC, Intel Xeon).", "vibrations by B3LYP-D4 in C-PCM water, in PySCF, 6 runs (13 to 19 atoms): 211 to 1,019 s each on 16 vCPUs (AMD EPYC, Intel Xeon).", "a search of outer waters by a learned potential (OrbMol-v2, with a cheap continuum), 6 runs (42 to 55 atoms): 415 to 1,232 s each on 32 vCPUs (AMD EPYC, Intel Xeon).", "relaxation with outer waters by B3LYP-D4 in C-PCM water, in PySCF, 3 runs (52 to 55 atoms): 1,358 to 2,306 s each on 32 vCPUs (AMD EPYC).", "def2-TZVPD single points in PySCF, in three functionals in SMD water, 3 runs (52 to 55 atoms): 1,079 to 1,250 s each on 32 vCPUs (AMD EPYC, Intel Xeon).", "relaxation with outer waters by B3LYP-D4 in C-PCM water, in PySCF, 4 runs (42 to 52 atoms): 591 to 2,362 s each on 16 vCPUs (AMD EPYC, Intel Xeon).", "vibrations with outer waters by B3LYP-D4 in C-PCM water, in PySCF, 11 runs (42 to 55 atoms): 1,340 to 2,295 s each on 32 vCPUs (AMD EPYC, Intel Xeon).", "def2-TZVPD single points in PySCF, in three functionals in SMD water, 3 runs (42 atoms): 539 to 714 s each on 16 vCPUs (AMD EPYC).", "a search by a learned potential (OrbMol-v2, with a cheap continuum and a closed-shell stand-in for the centre), with single points by B3LYP-D4 in C-PCM water in PySCF (25 atoms): 605 s on 16 vCPUs (AMD EPYC).", "a search by a learned potential (OrbMol-v2, with a cheap continuum and a closed-shell stand-in for the centre), with single points and forces by B3LYP-D4 in C-PCM water in PySCF, 2 runs (22 to 25 atoms): 1,175 to 1,243 s each on 16 vCPUs (AMD EPYC, Intel Xeon).", "def2-TZVPD single points in PySCF, in four functionals in SMD water, and in ωB97M-V also in C-PCM and a vacuum, 4 runs (19 atoms): 829 to 995 s each on 8 vCPUs (AMD EPYC, Intel Xeon).", "a search for forms with more bound waters by a learned potential (OrbMol-v2, with a cheap continuum), with single points by B3LYP-D4 in C-PCM water in PySCF (19 atoms): 133 s on 8 vCPUs (AMD EPYC).", "a search of outer waters by a learned potential (OrbMol-v2, with a cheap continuum), with a closed-shell stand-in for the centre (52 atoms): 1,461 s on 32 vCPUs (AMD EPYC)."]}